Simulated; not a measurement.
{"formula": "Sc4Os7Ge6", "space_group": "Im-3m", "property": "Bader charges", "method": {"name": "r²SCAN, with Bader's analysis of the density", "program": "our DFT code", "known_error": "In our tests on over 100 crystals, our DFT code's and VASP's mean charges of an element differed by 0.01 e in the median, and by about 0.3 e at most, in perchlorates, where our DFT code's match a calculation with all the electrons."}, "notes": ["Sites are numbered by element in the order of the structure's list, and are given only where an element's atoms differ by 0.05 e or more.", "A Bader charge is not an oxidation state: in a salt it's usually smaller, and in an alloy it also counts how the atoms share the space.", "Our own script averages the atoms' charges, and gives any maximum of the density on a bond between two like atoms of a non-metal or metalloid to those atoms.", "Electrons between the atoms, as in an electride, count as an atom's unless the density has a maximum there.", "The values leave out spin–orbit coupling."], "caution": "The crystal's structure or ground state is in some doubt; see the notes after the results.", "structure": {"cell": {"a": 8.132}, "sites": [["Sc", "8c", 0.25, 0.25, 0.25], ["Os", "2a", 0, 0, 0], ["Os", "12d", 0.25, 0, 0.5], ["Ge", "12e", 0.3063, 0, 0]], "relaxed_in": "r²SCAN", "starting_structure": "a calculated one from the Materials Project"}, "values": {"mean_charges_e": {"Sc": 1.64, "Os": -0.78, "Ge": -0.18}, "charges_of_unlike_sites_e": {"Os1": -0.88, "Os2": -0.77}, "mean_basin_volumes_Å3": {"Sc": 10.0, "Os": 19.3, "Ge": 15.6}}, "ground_state": {"method": "r²SCAN", "program": "our DFT code", "energy_above_hull_meV_per_atom": 29, "magnetic_order": "ferromagnetic", "kind_of_order_is_decided_in_this_method": false}, "notes_on_the_results": {"notes": ["The remaining notes are on the crystal's structure and ground state.", "The magnetic order is undecided, since the lowest states are too close to rank with confidence. DFT often gives a metal weak moments that the real one lacks, so this one's may not be real.", "The moments vanish in a run with spin–orbit coupling, so the magnetic order that is given may exist only without it."]}, "run_times": {"this_property": ["Our DFT code, r²SCAN single point with Bader charges (17 atoms, 7×7×7 k-mesh, spin-polarised): 32 s on 16 vCPUs (AMD EPYC)."]}}